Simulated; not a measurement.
{"fragment": "Mo(C2H4)Cp2Cl", "formula": "MoC12H14Cl", "abbreviations": {"Cp": "cyclopentadienyl, C5H5"}, "face": "Mo(110)", "about": "Part of a network of reactions for the thermal atomic layer deposition of Mo on itself. The slab was cut from the crystal at rev-vdW-DF2's lattice (a = 3.149 Å), and is 6.7 Å thick, with its lowest 50% of atoms held. In rev-vdW-DF2's tests of this slab with Cl, CO and an adatom, a finer k-mesh than the energies' moved an energy of adsorption by up to 0.03 eV (1.5%), a wider cell (where the site was the same) by 0.02 eV (0.8%), and more held layers by 0.02 eV (0.9%), where the percentages are of those energies' mean size. ", "method": "Plane-wave PAW DFT. rev-vdW-DF2 made the structures and vibrations, from starts that learned potentials proposed, and r²SCAN+rVV10, optB88-vdW and RPBE are single points on those structures. optB88-vdW is close kin to rev-vdW-DF2, so their agreement shows little, and RPBE has no dispersion, so it binds large fragments too weakly. A star marks what is adsorbed. Each fragment is alone in its cell on a clean face, where a film that grows is crowded and rough. Energies are electronic, with no zero-point energy unless they say so. The slab is Mo100, with its lowest 50 atoms held, in a cell of 1.75 nm² by 22.5 Å, with a dipole correction. Its k-mesh is 2×2 shifted for structures and 3×3 for energies, which are extrapolated from a Gaussian smearing of 0.2 eV. Each energy had a search for lower electronic states. rev-vdW-DF2's also tested for a magnet, and the other methods have spin only where it found one. Free molecules and solids were relaxed in rev-vdW-DF2 too, in cells and meshes of their own, and each method has one cutoff for them and the slab. Atoms count as bonded within 1.22 times the sum of their covalent radii plus 0.1 Å, and hollows of different stacking aren't told apart. Wavenumbers are with the slab held still, so by the reduced mass the stretch of a bond to one of its atoms is too low, by up to about half where that atom is much the lighter.", "search": "The learned potential PET-MAD relaxed 112 starts, which were made by docking it at random sites. It then tried 96 changes to the lowest. Another learned potential relaxed 144 more starts. DFT relaxed 4 of the proposed structures. Its state came from none of those searches' starts, but from a second search or a saddle's descent.", "known_errors": ["Against 9 binding energies of H, O and small molecules on Ru, Rh and Ir, derived from measurements, the mean absolute error was 0.33 eV (29% of the mean size) in rev-vdW-DF2, 0.49 (43%) in r²SCAN+rVV10, 0.33 (29%) in optB88-vdW and 0.29 (25%) in RPBE. In rev-vdW-DF2, all of them were too strong. RPBE's error is mostly that of NH₃ and two alkanes, which it binds too weakly or not at all. In rev-vdW-DF2, 7 differences between them of over 0.2 eV (0.61 on average) were 25% off, and 100% had the right sign. So rev-vdW-DF2 missed our pass mark (0.2 eV and 25%, with differences under 50% off and 85% right in sign). Trends between faces are barely tested. No measured case had a halogen, a precursor or a large ligand, or was on Mo or a compound.", "In all 26 whole reactions that were checked against tabulated enthalpies (of metal halides, carbonyls and RuO₄), all four methods put the way from the gaseous precursor to the film too far uphill, by a mean 1.6 to 1.9 eV a molecule (47% to 57% of the mean size). Their spread doesn't show this error, and how it's shared among the steps is unknown.", "A random 75 early fragments were searched again, about three times as hard and from another seed. In rev-vdW-DF2 that found a state over 0.1 eV lower (3% of a mean formation energy) in 6 of them, by at most 0.8 eV. The larger ones among them had had about 50 to 65 starts on PET-MAD, where later ones have 112."], "first_starts_that_became_something_else_on_PET-MAD": {"Mo(C2H4)Cp2* + Cl*": 26, "Mo(cyclo[CCHCHCHCH])(C2H4)CpCl* + H*": 8, "Mo(cyclo[CCHCHCHCH])(C2H4)(Cp)* + Cl* + H*": 4, "Mo(CH2CH)Cp2* + Cl* + H*": 3, "others": 24}, "formation_energy_eV": {"reaction": "Mo(solid) + 12 CH4(g) + HCl(g) → Mo(C2H4)Cp2Cl* + 17.5 H2(g)", "rev-vdW-DF2": 6.98, "r²SCAN+rVV10": 7.98, "optB88-vdW": 7.31, "RPBE": 12.43, "range": "5.45 eV, 63% of their mean size (1.00 eV without RPBE)", "signs": "agree"}, "in_rev-vdW-DF2": {"bonded": "Mo to 4 Mo; C to 3 Mo (×2); H to 1 Mo (×2); C to 1 Mo (×5); C to 2 Mo (×5); Cl to 2 Mo", "bonds_to_the_slab_Å": {"Mo1–Mo(s)": [2.49, 2.5, 2.84, 2.94], "C2–Mo(s)": [2.31, 2.36, 2.38], "H3–Mo(s)": [2.11], "H4–Mo(s)": [2.11], "C5–Mo(s)": [2.37], "C8–Mo(s)": [2.42, 2.67, 2.69], "C10–Mo(s)": [2.15], "C12–Mo(s)": [2.38, 2.39], "C14–Mo(s)": [2.55, 2.56], "C16–Mo(s)": [2.17], "C18–Mo(s)": [2.32, 2.5], "C20–Mo(s)": [2.42, 2.65], "C22–Mo(s)": [2.21], "C24–Mo(s)": [2.42, 2.59], "C26–Mo(s)": [2.16], "Cl28–Mo(s)": [2.6, 2.68]}, "own_bonds_Å": {"Mo1–C5": 2.29, "C2–C5": 1.52, "Mo1–C10": 2.52, "C8–C10": 1.5, "C10–C12": 1.51, "C12–C14": 1.51, "C8–C16": 1.46, "C14–C16": 1.47, "C18–C20": 1.5, "C20–C22": 1.48, "C22–C24": 1.46, "Mo1–C26": 2.45, "C18–C26": 1.5, "C24–C26": 1.49, "Mo1–H27": 2.17, "Mo1–Cl28": 2.68}, "bader_charge_e": -3.24, "bader_charges_e": {"Mo1": 0.61, "C2": -0.46, "C5": -0.33, "C8": -0.26, "C10": -0.31, "C12": -0.29, "C14": -0.29, "C16": -0.19, "C18": -0.27, "C20": -0.28, "C22": -0.2, "C24": -0.24, "C26": -0.31, "Cl28": -0.63}, "work_function_eV": {"clean": 4.84, "with_it": 3.86}, "d_band_centre_of_the_bonded_atoms_when_clean_eV": -0.2, "largest_move_of_a_slab_atom_Å": 0.2, "wavenumbers_cm-1": "75 91 104 107 128 148 149 180 194 201 205 209 226 245 253 277 281 288 302 351 399 404 431 532 544 560 581 607 642 648 674 685 689 697 706 746 757 782 809 856 857 868 871 881 891 899 918 926 963 965 970 986 998 1010 1016 1046 1119 1136 1146 1166 1174 1187 1196 1196 1252 1254 1261 1263 1274 1371 2510 2541 2548 2604 2874 2923 2968 2986 2995 3002 3027 3061 3071 3086", "poses_and_their_eV_above_it_on_the_structures_mesh": [["Mo to 4 Mo; C to 3 Mo (×2); H to 1 Mo (×2); C to 1 Mo (×5); C to 2 Mo (×5); Cl to 2 Mo", 0.0], ["Mo to 4 Mo; C to 3 Mo; H to 1 Mo (×2); C to 1 Mo (×6); C to 2 Mo (×5); Cl to 1 Mo", 0.14], ["Mo to 4 Mo; C to 3 Mo (×2); C to 1 Mo (×7); C to 2 Mo (×3)", 0.44]], "structure_Å": "Mo1 0.00 0.00 1.97; C2 -1.22 -3.25 1.72; H3 -0.41 -4.00 2.02; H4 -2.18 -3.77 2.06; C5 -1.03 -1.97 2.51; H6 -1.96 -1.67 3.02; H7 -0.25 -2.13 3.28; C8 3.51 -0.54 2.05; H9 3.64 0.50 2.40; C10 2.18 -1.22 2.27; H11 1.64 -0.91 3.21; C12 2.49 -2.68 2.08; H13 1.88 -3.40 2.65; C14 3.99 -2.85 2.06; H15 4.47 -3.70 2.57; C16 4.58 -1.51 2.23; H17 5.49 -1.33 2.81; C18 -2.35 2.67 2.10; H19 -1.68 3.37 2.60; C20 -3.83 2.93 2.07; H21 -4.22 3.76 2.67; C22 -4.49 1.60 2.17; H23 -5.39 1.46 2.77; C24 -3.45 0.58 2.11; H25 -3.64 -0.44 2.48; C26 -2.11 1.20 2.30; H27 -1.52 0.90 3.23; Cl28 0.93 2.51 2.24; Mo(s) -0.90 -1.48 0.19; Mo(s) -1.84 1.17 0.15; Mo(s) 1.82 -1.43 0.16; Mo(s) 0.96 1.20 0.00; Mo(s) -2.73 -3.96 0.03; Mo(s) 0.03 -4.07 -0.04; Mo(s) 4.61 -1.38 0.07; Mo(s) 3.69 1.16 -0.01; Mo(s) 2.79 -3.92 0.07; Mo(s) -2.73 3.69 0.05; Mo(s) -5.39 3.75 0.08; Mo(s) -4.56 1.12 0.02; Mo(s) 0.05 3.75 0.04"}, "doubts": ["Some of these results are doubtful; see the notes after them."], "notes_on_the_results": {"doubts": ["It has a ring that lies on the slab, and holds its Mo by only one carbon, so it's well on the way to splitting.", "In DFT 1 of its 4 starts didn't stay whole, and the lowest of those became Mo(C2H4)Cp2* + Cl*, so this minimum may be a high and short-lived one, whose energy is no guide to how strongly the face binds it."]}, "run_times": ["a search for a fragment's poses with the learned potential PET-MAD (128 atoms): 1,364 s on 16 vCPUs (Intel Xeon).", "relaxations with a learned potential, and not DFT (128 atoms): 27 s on one shared H100.", "rev-vdW-DF2 relaxation of a slab, 5 runs (100 to 128 atoms): 112 to 1,534 s each on 16 vCPUs (AMD EPYC, Intel Xeon).", "rev-vdW-DF2 single point on a slab, with a search for lower electronic states, 3 runs (100 to 128 atoms): 68 to 989 s each on 16 vCPUs (AMD EPYC).", "r²SCAN+rVV10 single point on a slab, with a search for lower electronic states, 2 runs (100 to 128 atoms): 328 to 467 s each on 16 vCPUs (AMD EPYC).", "optB88-vdW single point on a slab, with a search for lower electronic states, 2 runs (100 to 128 atoms): 99 to 147 s each on 16 vCPUs (AMD EPYC).", "RPBE single point on a slab, with a search for lower electronic states, 2 runs (100 to 128 atoms): 83 to 85 s each on 16 vCPUs (AMD EPYC).", "rev-vdW-DF2 force constants of an adsorbate by finite differences in the DFT code, 5 runs (128 atoms): 1,178 to 3,153 s each on 16 vCPUs (AMD EPYC, Intel Xeon)."]}